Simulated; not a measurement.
{"formula": "AuSO4", "space_group": "P-1", "property": "band gap under pressure", "method": {"name": "r²SCAN+rVV10, from cells of slightly less and more volume with the shape and atoms relaxed, at 0 K", "program": "dft", "known_error": "In our tests of r²SCAN on nine mostly stiff crystals without moments, the gap's dE/d ln V was on average 1.0 eV from the measured one and its dE/dP 7 meV per GPa, though a soft crystal's error per GPa can be many times that."}, "notes": ["Its molecules, chains or layers are only weakly bound to one another, so the modulus, and any slope per GPa, is rough.", "The slopes leave out spin–orbit coupling, which can change them."], "caution": "The crystal's structure or ground state is in some doubt; see the notes after the results.", "values": {"gap_slope_with_pressure_meV_per_GPa": -136, "gap_slope_with_log_volume_eV": 2.97, "least_direct_gap_slope_with_log_volume_eV": 2.93, "hydrostatic_bulk_modulus_GPa": 21.8}, "structure": {"cell": {"a": 4.756, "b": 4.938, "c": 8.266, "alpha": 72.98, "beta": 73.05, "gamma": 68.97}, "sites": [["Au", "1a", 0, 0, 0], ["Au", "1h", 0.5, 0.5, 0.5], ["S", "2i", 0.1636, 0.4146, 0.2627], ["O", "2i", 0.1271, 0.736, 0.2266], ["O", "2i", 0.1486, 0.6412, 0.6918], ["O", "2i", 0.2821, 0.2832, 0.431], ["O", "2i", 0.3495, 0.2614, 0.1277]], "relaxed_in": "r²SCAN+rVV10", "starting_structure": "a calculated one from the Alexandria database"}, "ground_state": {"method": "r²SCAN+rVV10", "program": "dft", "energy_above_hull_meV_per_atom": 61, "band_gap_eV": 0.48, "band_gap_with_spin_orbit_eV": 0.41, "magnetic_order": "none"}, "notes_on_the_results": {"notes": ["With 2% less and more volume (steps of 0.02 in ln V), and the shape and atoms relaxed, the pressure changes by +0.49 and −0.38 GPa, which is a bulk modulus of 21.8 GPa. Each 1% of volume changes a by 0.08%, b by 0.58% and c by 0.37%, and the angles too.", "The r²SCAN+rVV10 gap changes by −59 meV when squeezed and by +60 meV when stretched, so dE/d ln V is 2.97 eV and dE/dP is −136.3 meV per GPa.", "The least direct gap changes by −58 meV when squeezed and by +59 meV when stretched, so its dE/d ln V is 2.93 eV and its dE/dP is −134.7 meV per GPa.", "The remaining notes are on the crystal's structure and ground state.", "The crystal lies 61 meV per atom above another structure of this formula, a measured one (COD 1510264) in space group Pbca.", "In r²SCAN+rVV10, a gap as narrow as this crystal's is often half the real one, or less."]}, "run_times": {"this_property": ["r²SCAN+rVV10 relaxation in a fixed cell, 11 runs (12 atoms, 224 k-points): from 11 s (4 steps) to 31 s (7 steps) on 16 vCPUs, summing to 4.0 min.", "r²SCAN+rVV10 single point with band energies, 3 runs (12 atoms, bands at 93 k-points): from 10 s (144 k-points) to 12 s (160 k-points) on 16 vCPUs (Intel Xeon), summing to 33 s.", "Together these used 73 vCPU-minutes."]}}